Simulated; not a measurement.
{"material": "amorphous SiO₂/largely crystalline HfO₂ with an oxide layer of 50% Ga and 50% In, at 10.9×10¹⁴ cations/cm²", "family": "thinner and thicker dipole layers between amorphous silica and largely crystalline hafnia", "design": {"dopant": "In", "codopant": "Ga", "share": 50, "cations": 12}, "added_cations_1e14_per_cm2": {"Ga": 5.44, "In": 5.44}, "method": "Learned potentials made this structure. NEP89 quenched the two films, and PET-MAD relaxed them, and then, with every mass set to 25 u, melted the middle of the stack at 5000 K, held it at 3200 K for 4.5 ps, cooled it to 1400 K in 9 ps and then to 100 K, and relaxed it. r²SCAN at 500 eV (PAW, Γ point, dipole correction) then relaxed it for up to 12 steps, towards 0.12 eV/Å. Atoms tagged 0 stayed where the potentials put them, and those tagged 2 moved as one body. The undoped stacks' and crystalline oxides' values were calculated beforehand in the DFT code, with the same PAW files. A threshold shift is the vacuum step of a blank, which is the same stack with a layer of HfO₂, less this stack's. The blank's layer has as many cations as this one. What HSE06 adds to the blank is taken from a blank with eight. No cell was tested for whether bonds still join the silica to the hafnia.", "check_against_measurements": "At this dose the method failed its check. With La, Al and Y, mean shifts from the blank were 0.37 V off, where predicting no shift gives 0.29, though the three came out in the measured order. From the stack with no layer, which wasn't the check's zero, they were 0.20 V off. The measured values were interpolated or scaled from other doses, and the other elements and quantities are unchecked at this one. No measured shift was compared for Ga. No measured shift was compared for In.", "limits": "There is no silicon channel, gate metal or fixed charge, and the layer was put at the interface by hand. The potentials have no explicit long-range electrostatics. PET-MAD's energies favour large dipoles more than r²SCAN's do, so it probably exaggerates differences between layers. The slab's free faces can set its gap. The melt's height is fixed by an assumed volume for each oxide, which the added thickness mostly repeats.", "note": "This is one small glass. Its step scatters from glass to glass by 0.6 to 1.2 V, depending on the layer, so only the mean of many is a prediction. A state's shares are as the DFT code divides it among the atoms, and another division would give other shares.", "zero_of_the_shifts": "The blank only adds HfO₂ to HfO₂, which should shift nothing, yet its vacuum step lies 0.41 ± 0.05 V from that of the stack with no layer, for an unknown cause. So the zero of these shifts is unsure by about that much, and those from the blank were mostly more negative than the measured ones. This layer's mean shift is negative from the blank and positive from the stack with no layer, so the calculation doesn't show which way it moves a threshold.", "threshold_shift_of_all_cells_V": {"mean": -0.045, "standard_error": 0.074, "cells": 126, "mean_from_the_stack_with_no_layer": 0.359}, "r2SCAN": {"vacuum_step_hafnia_less_silica_eV": -1.917, "slab_gap_eV": 3.089, "highest_filled_state_shares": {"O": 0.94, "Si": 0.0, "Hf": 0.04, "Ga": 0.0, "In": 0.02}, "lowest_empty_state_shares": {"O": 0.55, "Si": 0.03, "Hf": 0.02, "Ga": 0.12, "In": 0.28}, "threshold_shift_V": -0.006, "largest_force_left_eV_per_angstrom": 0.067, "dopants": {"Ga": {"effective_coordination_number": 4.12, "oxygen_bond_angstrom": 1.868, "share_of_its_oxygens_on_Si": 0.41, "share_of_its_oxygens_on_Hf": 0.35}, "In": {"effective_coordination_number": 4.93, "oxygen_bond_angstrom": 2.153, "share_of_its_oxygens_on_Si": 0.43, "share_of_its_oxygens_on_Hf": 0.54}}, "Si_O_Si_bridges": 40, "oxygens_on_one_Si": 17, "O_O_bonds": 0}, "structure_from_the_learned_potentials": {"cell_angstrom": [10.5, 10.5, 30.0], "elements": "O O O O O O Si O Si Si Si O O O O O Si Si Si O O O O O O Si Si Si O O O Si O O O O Si O O O O Si O O O O Si Si O O Si Si O O Si O O O O O Si Si Si Si O O O Si O O O Si O O Hf O O Hf Hf Hf O O O Hf O O O O Hf O O O Hf O O Hf O O O O Hf O Hf O O Hf O O O O O O Hf Hf Hf O Hf Hf O O O Hf Hf O Hf O O O Hf O Hf O O O O O O O O Hf Hf O O Hf Ga In Ga O O O In Ga O Ga In O O In O In In O O O O O O O O O O Ga O Ga", "tags": "010001100100101110101101100111011110100001101111011100001100000110101010222211121121122122122121222111221222211122111111122211121211212121222211111111111111111111111111111111", "positions_angstrom": [[2.609, 7.785, 8.279], [9.433, 7.701, 14.263], [5.663, 5.964, 8.496], [4.306, 8.141, 6.331], [8.296, 1.01, 6.167], [2.063, 7.51, 17.788], [9.259, 9.957, 12.005], [8.242, 5.737, 7.491], [5.286, 4.387, 8.43], [0.293, 8.512, 13.964], [10.488, 8.053, 6.445], [6.395, 3.799, 7.42], [3.337, 3.301, 11.738], [2.153, 3.563, 5.711], [5.283, 3.861, 9.951], [1.277, 9.795, 9.41], [1.93, 4.315, 11.881], [8.825, 5.439, 6.004], [1.289, 8.196, 9.112], [3.838, 4.085, 7.768], [4.371, 1.452, 9.814], [2.749, 5.775, 11.986], [0.274, 1.742, 6.0], [8.809, 5.828, 11.755], [5.092, 9.809, 13.981], [6.728, 1.001, 6.498], [0.624, 3.317, 6.245], [3.116, 2.408, 16.697], [7.749, 6.975, 9.735], [8.988, 8.471, 11.447], [6.477, 1.127, 8.125], [5.509, 0.372, 9.266], [6.508, 3.072, 16.909], [6.177, 10.271, 10.602], [5.591, 2.327, 12.063], [6.797, 8.0, 7.515], [0.589, 3.468, 9.388], [1.538, 8.068, 5.927], [9.853, 0.628, 8.195], [2.889, 5.972, 6.255], [6.051, 10.086, 6.074], [2.31, 7.36, 11.824], [1.019, 1.931, 9.678], [4.785, 4.361, 5.351], [6.121, 8.385, 16.04], [1.63, 4.357, 10.224], [4.596, 2.689, 10.847], [0.247, 0.525, 9.526], [9.567, 6.902, 5.707], [9.584, 3.811, 10.006], [5.042, 9.584, 15.56], [8.001, 7.189, 11.314], [9.976, 4.324, 5.675], [4.895, 9.647, 8.395], [7.15, 6.618, 8.308], [6.222, 2.207, 5.514], [3.599, 7.762, 20.392], [1.282, 7.443, 10.546], [7.487, 4.775, 5.242], [0.604, 3.731, 7.799], [3.409, 4.463, 6.234], [5.507, 8.925, 7.077], [6.265, 3.812, 5.8], [9.356, 4.329, 11.529], [4.047, 6.642, 14.408], [0.049, 7.833, 8.096], [9.778, 0.399, 10.805], [2.859, 7.511, 6.695], [6.668, 7.401, 12.172], [9.984, 9.557, 6.096], [7.968, 0.153, 12.66], [9.77, 0.587, 6.588], [8.933, 3.636, 22.744], [1.94, 8.887, 22.751], [7.183, 10.301, 23.23], [3.683, 1.241, 24.758], [0.479, 7.292, 20.148], [3.343, 1.109, 19.529], [2.026, 3.891, 20.606], [5.435, 2.388, 24.332], [2.127, 5.243, 19.064], [5.605, 0.476, 16.276], [3.689, 8.932, 24.71], [0.264, 2.092, 17.76], [8.901, 5.721, 19.284], [1.936, 6.165, 22.942], [7.186, 6.492, 24.754], [9.088, 4.84, 14.857], [7.185, 5.051, 23.228], [1.936, 3.637, 22.747], [7.674, 10.061, 18.104], [5.438, 3.634, 22.745], [3.684, 10.3, 23.233], [7.174, 10.149, 21.013], [8.935, 8.885, 22.748], [7.428, 8.032, 17.837], [0.186, 6.492, 24.756], [5.434, 0.914, 22.944], [7.185, 1.242, 24.754], [8.442, 8.272, 19.698], [0.303, 5.932, 18.243], [5.096, 0.119, 19.164], [8.934, 2.389, 24.329], [3.686, 3.683, 24.704], [10.457, 10.4, 18.026], [1.937, 7.636, 24.334], [1.936, 0.915, 22.943], [0.184, 1.243, 24.756], [3.687, 6.49, 24.754], [10.122, 2.277, 15.949], [4.358, 5.928, 16.92], [3.7, 5.055, 21.096], [0.185, 10.302, 23.232], [3.686, 5.051, 23.228], [5.407, 9.191, 20.512], [3.837, 2.574, 20.772], [5.481, 3.842, 20.693], [1.647, 9.583, 17.19], [7.259, 4.995, 21.166], [9.335, 7.275, 17.26], [0.145, 4.727, 21.106], [5.436, 7.637, 24.33], [1.935, 2.388, 24.332], [0.184, 8.933, 24.707], [3.778, 6.409, 18.933], [3.617, 10.203, 21.165], [5.285, 5.012, 19.072], [8.935, 0.912, 22.942], [1.834, 8.768, 20.668], [5.434, 8.886, 22.745], [9.144, 6.838, 20.805], [10.282, 4.018, 18.274], [5.436, 6.163, 22.939], [5.8, 7.802, 19.035], [7.183, 8.934, 24.704], [6.028, 4.975, 14.389], [7.185, 3.685, 24.706], [2.287, 9.883, 19.09], [0.182, 3.684, 24.703], [0.185, 5.052, 23.229], [8.936, 7.637, 24.333], [8.936, 6.164, 22.942], [0.154, 10.002, 21.016], [9.056, 10.322, 19.722], [9.458, 6.494, 15.585], [8.801, 3.691, 20.154], [7.641, 4.113, 14.08], [6.992, 6.119, 16.743], [1.029, 8.77, 15.411], [3.593, 9.125, 16.193], [2.53, 7.078, 15.711], [5.758, 2.114, 15.465], [1.61, 2.265, 19.491], [7.222, 1.749, 12.517], [0.562, 3.856, 15.058], [2.204, 1.015, 16.896], [4.022, 2.701, 15.338], [4.095, 4.601, 13.69], [2.122, 4.102, 13.684], [5.404, 9.019, 12.093], [6.472, 1.323, 18.19], [1.422, 7.602, 13.204], [6.797, 2.699, 19.756], [7.096, 2.347, 14.305], [1.915, 3.456, 16.752], [8.241, 3.416, 12.35], [0.279, 4.146, 12.302], [9.26, 1.793, 19.356], [10.453, 9.842, 13.123], [4.101, 2.322, 17.988], [3.536, 8.333, 11.657], [5.943, 4.739, 17.402], [0.736, 5.844, 16.073], [5.583, 6.612, 15.511]]}, "structure_after_r2SCAN": {"cell_angstrom": [10.5, 10.5, 30.0], "elements": "O O O O O O Si O Si Si Si O O O O O Si Si Si O O O O O O Si Si Si O O O Si O O O O Si O O O O Si O O O O Si Si O O Si Si O O Si O O O O O Si Si Si Si O O O Si O O O Si O O Hf O O Hf Hf Hf O O O Hf O O O O Hf O O O Hf O O Hf O O O O Hf O Hf O O Hf O O O O O O Hf Hf Hf O Hf Hf O O O Hf Hf O Hf O O O Hf O Hf O O O O O O O O Hf Hf O O Hf Ga In Ga O O O In Ga O Ga In O O In O In In O O O O O O O O O O Ga O Ga", "tags": "010001100100101110101101100111011110100001101111011100001100000110101010222211121121122122122121222111221222211122111111122211121211212121222211111111111111111111111111111111", "positions_angstrom": [[2.609, 7.785, 8.279], [9.652, 7.53, 14.252], [5.663, 5.964, 8.496], [4.306, 8.141, 6.331], [8.296, 1.01, 6.167], [2.623, 7.286, 17.445], [9.41, 9.834, 11.944], [8.242, 5.737, 7.491], [5.286, 4.387, 8.43], [0.47, 8.374, 13.912], [10.488, 8.053, 6.445], [6.395, 3.799, 7.42], [3.524, 3.27, 11.747], [2.153, 3.563, 5.711], [5.375, 3.827, 9.928], [1.327, 9.796, 9.343], [2.16, 4.35, 11.806], [8.825, 5.439, 6.004], [1.296, 8.2, 9.095], [3.838, 4.085, 7.768], [4.437, 1.4, 9.858], [2.959, 5.797, 11.768], [0.274, 1.742, 6.0], [8.95, 5.745, 11.736], [5.438, 9.849, 13.816], [6.728, 1.001, 6.498], [0.624, 3.317, 6.245], [3.537, 2.284, 16.448], [7.755, 6.91, 9.749], [9.149, 8.365, 11.342], [6.477, 1.127, 8.125], [5.558, 0.347, 9.252], [7.02, 2.978, 16.665], [6.32, 10.265, 10.544], [5.8, 2.335, 12.025], [6.797, 8.0, 7.515], [0.745, 3.436, 9.36], [1.538, 8.068, 5.927], [9.853, 0.628, 8.195], [2.889, 5.972, 6.255], [6.051, 10.086, 6.074], [2.48, 7.345, 11.71], [1.133, 1.888, 9.624], [4.785, 4.361, 5.351], [6.554, 8.278, 15.775], [1.847, 4.283, 10.154], [4.748, 2.648, 10.836], [0.305, 0.521, 9.484], [9.567, 6.902, 5.707], [9.766, 3.804, 9.973], [5.483, 9.497, 15.369], [8.135, 7.098, 11.301], [9.976, 4.324, 5.675], [4.895, 9.647, 8.395], [7.15, 6.618, 8.308], [6.222, 2.207, 5.514], [4.245, 7.608, 20.04], [1.338, 7.479, 10.542], [7.487, 4.775, 5.242], [0.604, 3.731, 7.799], [3.409, 4.463, 6.234], [5.507, 8.925, 7.077], [6.265, 3.812, 5.8], [9.57, 4.279, 11.494], [4.41, 6.474, 14.2], [0.049, 7.833, 8.096], [9.896, 0.364, 10.802], [2.859, 7.511, 6.695], [6.845, 7.34, 12.223], [9.984, 9.557, 6.096], [8.095, -0.021, 12.592], [9.77, 0.587, 6.588], [9.591, 3.442, 22.502], [2.598, 8.693, 22.509], [7.842, 10.106, 22.987], [4.342, 1.047, 24.516], [1.188, 7.191, 19.889], [3.97, 0.978, 19.272], [2.667, 3.728, 20.364], [6.093, 2.194, 24.09], [2.733, 5.054, 18.799], [6.073, 0.342, 16.141], [4.347, 8.738, 24.467], [0.791, 1.951, 17.571], [9.566, 5.664, 19.183], [2.595, 5.971, 22.699], [7.844, 6.297, 24.512], [9.429, 4.612, 14.712], [7.843, 4.856, 22.986], [2.594, 3.443, 22.505], [8.33, 10.002, 17.835], [6.096, 3.44, 22.503], [4.343, 10.106, 22.991], [7.801, 9.996, 20.8], [9.593, 8.691, 22.506], [8.049, 8.022, 17.584], [0.845, 6.297, 24.514], [6.092, 0.719, 22.702], [7.844, 1.048, 24.512], [9.121, 8.208, 19.462], [0.885, 5.804, 18.014], [5.746, 0.025, 18.945], [9.592, 2.194, 24.087], [4.345, 3.488, 24.461], [11.05, 10.282, 17.89], [2.596, 7.442, 24.092], [2.594, 0.72, 22.701], [0.843, 1.048, 24.514], [4.345, 6.295, 24.512], [10.544, 2.099, 15.8], [5.057, 5.766, 16.676], [4.33, 4.895, 20.85], [0.844, 10.108, 22.99], [4.344, 4.856, 22.986], [6.058, 9.068, 20.26], [4.472, 2.42, 20.513], [6.114, 3.721, 20.434], [2.215, 9.434, 16.944], [7.861, 4.783, 20.946], [9.89, 7.178, 17.151], [0.834, 4.576, 20.885], [6.094, 7.443, 24.088], [2.594, 2.194, 24.09], [0.843, 8.739, 24.465], [4.341, 6.226, 18.61], [4.24, 10.033, 20.918], [5.936, 4.916, 18.819], [9.593, 0.718, 22.699], [2.543, 8.654, 20.423], [6.092, 8.691, 22.503], [9.878, 6.852, 20.618], [10.776, 3.885, 18.09], [6.094, 5.968, 22.697], [6.523, 7.72, 18.816], [7.841, 8.739, 24.462], [6.409, 4.837, 14.229], [7.844, 3.49, 24.464], [2.93, 9.741, 18.809], [0.841, 3.49, 24.461], [0.843, 4.858, 22.987], [9.594, 7.443, 24.09], [9.594, 5.97, 22.7], [0.826, 9.848, 20.8], [9.736, 10.21, 19.518], [9.593, 6.251, 15.539], [9.44, 3.61, 19.96], [7.975, 3.903, 13.96], [7.672, 6.077, 16.366], [1.31, 8.682, 15.286], [4.028, 9.037, 15.955], [2.74, 6.912, 15.275], [6.145, 1.971, 15.336], [2.217, 2.112, 19.25], [7.415, 1.6, 12.366], [0.88, 3.724, 14.898], [2.648, 0.89, 16.583], [4.432, 2.588, 15.076], [4.456, 4.356, 13.618], [2.411, 4.249, 13.612], [5.582, 8.947, 11.983], [7.139, 1.214, 17.954], [1.653, 7.478, 13.168], [7.391, 2.574, 19.48], [7.453, 2.146, 14.156], [2.352, 3.342, 16.537], [8.5, 3.265, 12.224], [0.519, 4.143, 12.25], [9.853, 1.688, 19.202], [10.61, 9.682, 13.048], [4.577, 2.172, 17.684], [3.665, 8.378, 11.576], [6.602, 4.693, 17.126], [1.049, 5.686, 15.886], [6.027, 6.53, 15.202]]}, "run_times": ["melt and quench of 2 cells with the learned potential PET-MAD, 64 runs (174 atoms): 2,272 to 5,808 s each on 4 vCPUs (AMD EPYC, Intel Xeon).", "r²SCAN relaxation, 127 runs (174 atoms): 98 to 1,355 s each on 16 vCPUs (AMD EPYC, Intel Xeon).", "HSE06 single point, 4 runs (174 atoms): 565 to 763 s each on 16 vCPUs (AMD EPYC)."]}